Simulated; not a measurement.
{"formula": "Tl3VS4", "space_group": "I-43m", "property": "relaxed structure and ground state", "method": {"name": "vdW-DF3-opt2", "program": "VASP 6.6.1", "in_general": "The crystal is relaxed with density functional theory in VASP, a plane-wave PAW code, using vdW-DF3-opt2, a nonlocal van der Waals functional, with spin. DFT starts from a learned potential's guess (PET-MAD or PET-OMat) where that lies near the starting structure, and from the starting structure too where the guess goes far. A few collinear magnetic orders are tried wherever a moment survives, and the relaxation keeps the starting symmetry unless such an order lowers it. All this is at 0 K, for perfectly ordered crystals, without zero-point energy, spin–orbit coupling or a Hubbard U. VASP gives the energies, forces and stresses, and our own optimiser moves the atoms and the cell, with the stress corrected for the finite cutoff.", "caveats": ["Spin–orbit coupling, which is left out, may narrow this gap. In our tests on 202 insulators with thallium, pooled over methods from PBE and r²SCAN to hybrids and G₀W₀, it took 0.15 eV off the gap in the median, and up to 1.0."]}, "values": {"volume_Å3_per_atom": 26.54, "density_g_per_cm3": 6.2, "formation_energy_eV_per_atom": -0.648, "band_gap_eV": 1.88, "least_direct_gap_eV": 1.88, "magnetic_order": "none"}, "structure": {"cell": {"a": 7.516}, "sites": [["Tl", "6b", 0, 0.5, 0.5], ["V", "2a", 0, 0, 0], ["S", "8c", 0.166, 0.166, 0.166]], "relaxed_in": "vdW-DF3-opt2", "starting_structure": "a measured one from the Crystallography Open Database", "before_relaxation": {"space_group": "I-43m", "cell": {"a": 7.504}, "sites": [["Tl", "6b", 0, 0.5, 0.5], ["V", "2a", 0, 0, 0], ["S", "8c", 0.167, 0.167, 0.167]]}}, "measured": ["Measured at an unlisted temperature: a = 7.504 Å (Comptes Rendus Hebdomadaires des Seances de l'Academie des Sciences, Serie C, Sciences Chimiques 287, 47, 1978; COD 1530958). The relaxed volume is 0.5% larger. In the measured cell, the relaxed fractional coordinates put every atom within 0.02 Å of its measured place."], "notes_on_the_results": {"notes": ["Relaxed Tl₃VS₄: space group I-43m, 8 atoms in the primitive cell, 26.54 Å³ per atom, 6.20 g/cm³", "Neighbours: Tl has 4 S at 3.07 Å, 4 Tl at 3.76 Å and 2 V at 3.76 Å. V has 4 S at 2.16 Å [VS₄ tetrahedron]. S has 1 V at 2.16 Å and 3 Tl at 3.07 Å.", "Formation energy: −0.648 eV per atom, from hcp Tl (space group P6_3/mmc), bcc V (space group Im-3m) and orthorhombic S₈ (space group Fddd).", "Magnetism: no moments survive from a start with parallel spins.", "Band gap (vdW-DF3-opt2): 1.88 eV, direct, at N. Spin–orbit coupling, which is left out, may narrow this gap. In our tests on 202 insulators with thallium, pooled over methods from PBE and r²SCAN to hybrids and G₀W₀, it took 0.15 eV off the gap in the median, and up to 1.0."]}, "run_times": {"this_calculation": ["VASP, vdW-DF3-opt2 single point (8 atoms, 3×3×3 k-mesh, spin-polarised, light settings): 54 s on 16 vCPUs (Intel Xeon).", "The learned potential PET-OMat, finite-difference Hessian to precondition DFT's relaxation, 2 runs (8 atoms): 11 s each on 4 vCPUs (AMD EPYC).", "VASP, vdW-DF3-opt2 relaxation, 2 runs (8 atoms): 91 s (3×3×3 k-mesh, 4 steps) and 1.9 min (5×5×5 k-mesh, 3 steps) on 16 vCPUs (AMD EPYC).", "VASP, vdW-DF3-opt2 single point with band energies (8 atoms, 4×4×4 k-mesh, bands at 59 k-points): 2.4 min on 16 vCPUs (AMD EPYC).", "Together these used 1.8 vCPU-hours."]}}